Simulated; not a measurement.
{"formula": "Fe5GaP", "space_group": "P4/mmm", "property": "orbital make-up of the electronic states", "method": {"name": "r²SCAN, with Löwdin's projections of the states", "program": "our DFT code", "known_error": "In our tests on 61 crystals, our DFT code and VASP agreed within 0.05 eV on a centre and 1 point on a share nine times in ten, but another choice of orbitals often changes a share by 10 to 60% of itself, and typically moves a centre by 0.1 eV, or by 0.3 for an early metal's d and 0.7 for a metal's p."}, "notes": ["Our DFT code projects the states on free atoms' orbitals, made orthogonal by Löwdin's method, and our own script averages over energy, so counts and shares are approximate.", "A shell's centre is the mean energy of the middle 80% of its filled states, over all its element's atoms, and its marks are the means around their 10% and 90% points. Its count includes its share of the bonds, so a formally empty shell has one too.", "Energies are from the Fermi level, and states are counted down to −12 eV, or −17 for Ga 4s, Ga 4p and P 3p. A shell may have gaps between its marks, so its centre is a mean and needn't be a level. Weight in a distant band can pull a mark far out, and the centre too.", "Densities of states are of both spins, and are converged to about 5%, except beside narrow peaks and in dips. Those at the Fermi level are averaged over about 0.1 eV, so beside a steep edge they take in its tail.", "The rest of the states lies in shells that aren't named, such as most elements' outer s, or in no orbital, as between the atoms. Most metals' empty p shells aren't projected on, so their neighbours' counts and shares take in part of that weight.", "The remaining notes are on the crystal's structure and ground state.", "r²SCAN puts the magnetic metals Cr, Fe and Co too low in energy beside many of their compounds, so one that has been made can seem unstable, most of all where that element is among its competing phases.", "r²SCAN can give a metal moments that are too large, or that the real one lacks, and can choose the wrong order."], "structure": {"cell": {"a": 3.64, "c": 6.548}, "sites": [["Fe", "1a", 0, 0, 0], ["Fe", "4i", 0, 0.5, 0.2817], ["Ga", "1c", 0.5, 0.5, 0], ["P", "1b", 0, 0, 0.5]], "relaxed_in": "r²SCAN", "starting_structure": "a calculated one from the Open Quantum Materials Database"}, "values": {"filled_shells": {"Fe 3d": {"electrons_per_atom": 6.8, "centre_eV": -2.84, "lower_mark_eV": -5.0, "upper_mark_eV": -1.0}, "Ga 4s": {"electrons_per_atom": 1.3, "centre_eV": -7.98, "lower_mark_eV": -9.7, "upper_mark_eV": -3.5}, "Ga 4p": {"electrons_per_atom": 2.8, "centre_eV": -4.06, "lower_mark_eV": -7.1, "upper_mark_eV": -1.3}, "P 3p": {"electrons_per_atom": 4.0, "centre_eV": -5.47, "lower_mark_eV": -7.1, "upper_mark_eV": -2.0}}, "states_at_the_fermi_level_per_eV_per_atom": 0.52, "mean_states_per_eV_per_atom_in_ranges_from_the_fermi_level": {"−1.5 to 0 eV": 0.69, "−0.3 to 0 eV": 0.51, "0 to 0.3 eV": 0.54, "0 to 1.5 eV": 0.87}, "shares_at_the_fermi_level_percent": {"Fe 3d": 78, "Ga 4p": 8, "P 3p": 3, "Ga 4s": 1, "the rest": 11}, "states_at_the_fermi_level_per_eV_per_atom_of_its_element": {"Fe 3d": 0.56, "Ga 4s": 0.028, "Ga 4p": 0.29, "P 3p": 0.1}}, "ground_state": {"method": "r²SCAN", "program": "our DFT code", "energy_above_hull_meV_per_atom": 79, "magnetic_order": "antiferromagnetic"}, "notes_on_the_results": {"notes": ["Within 1.5 eV of the Fermi level the density of states, per eV and atom and averaged over about 0.1 eV, is highest (1.34) at +1.40 eV. Within 1.5 eV of the Fermi level it is lowest (0.43) at −0.60 eV."]}, "run_times": {"this_property": ["Our DFT code, r²SCAN single point with density of states (14 atoms, 300 k-points, 1,620-point k-mesh for the density of states, spin-polarised): 53 s on 16 vCPUs (Intel Xeon)."]}}